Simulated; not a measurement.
{"formula": "YBi12O20", "space_group": "I23", "property": "surface energy and work function", "of": {"face": "(1 1 0)", "termination": "Bi, with 2 O at 0.93 Å beneath it as cut"}, "method": {"name": "r²SCAN on a slab", "program": "dft", "known_error": "In our r²SCAN tests, work functions were 0.2 eV too low on average and up to 0.7 (37 faces of 16 crystals), and five elements' mean surface energies within 21% of measurement; compounds' are untested."}, "notes": ["The surface stress is rough: in our test on one face of a metal, it went from 0.8 to 1.9 N/m with the mesh and the thickness.", "The cut isn't flat, but goes round some atoms.", "The cut breaks 10.8 Bi–O (2.27 to 2.57 Å) bonds per nm², for the two new faces together.", "The slab is bare and stoichiometric. A learned potential (PET-OMat) chose its cut and starting positions, from which r²SCAN relaxed it. A reconstruction may have been missed, and no other thickness was tried.", "The values leave out spin–orbit coupling."], "caution": "The crystal's structure or ground state is in some doubt; see the notes after the results.", "structure": {"cell": {"a": 10.213}, "sites": [["Y", "2a", 0, 0, 0], ["Bi", "24f", 0.0043, 0.1742, 0.3176], ["O", "8c", 0.1683, 0.1683, 0.1683], ["O", "8c", 0.3768, 0.3768, 0.3768], ["O", "24f", 0.0144, 0.3653, 0.7458]], "relaxed_in": "r²SCAN", "starting_structure": "a calculated one from the Materials Project", "slab": {"atoms": 66, "thickness_A": 14.4, "surface_cell": {"a": 8.84, "b": 8.84, "gamma": 109.5}}}, "values": {"surface_energy_J_per_m2": 0.42, "work_function_eV": 4.49, "tensile_surface_stress_averaged_over_directions_N_per_m": -0.6, "outer_atoms_move_out_from_slab_middle_A": {"Bi": 0.0}}, "ground_state": {"method": "r²SCAN", "program": "dft", "energy_above_hull_meV_per_atom": 60, "magnetic_order": "none"}, "notes_on_the_results": {"notes": ["The remaining notes are on the crystal's structure and ground state.", "The ground state's Fermi level lies about 0.1 eV below a gap of about 2.4 eV, with 1 hole between them for every 33 atoms. A functional without exact exchange, or a high symmetry, can spread out a carrier that the real crystal traps."]}, "run_times": {"this_property": ["The learned potential PET-OMat, first guess at the structure, which DFT may not use (33 atoms): 12 s on 4 vCPUs (AMD EPYC).", "The learned potential PET-OMat, screening and relaxations of candidate slabs, 4 runs: from 2.0 min (at most 112 atoms, 3 faces) to 7.9 min (at most 200 atoms, 6 faces) on 16 vCPUs, summing to 14 min.", "r²SCAN relaxation in a fixed cell, 2 runs (132 atoms, 9 k-points, cell with vacuum): 9 s (7 steps) and 25 s (15 steps) on one H100 GPU.", "r²SCAN single point, 2 runs (132 atoms, 16 k-points, cell with vacuum): 2.4 to 8.8 min each on 16 vCPUs (AMD EPYC).", "r²SCAN single point, 2 runs (33 atoms): 8 s (352 k-points) and 10 s (441 k-points) on one H100 GPU.", "r²SCAN single point with band energies (132 atoms, 16 k-points, bands at 14 k-points, cell with vacuum): 17 s on one H100 GPU.", "r²SCAN relaxation in a fixed cell, 2 runs (66 atoms, cell with vacuum): 1.9 min (16 k-points, 8 steps) and 2.9 min (25 k-points, 12 steps) on 16 vCPUs (AMD EPYC).", "r²SCAN single point, 3 runs: from 75 s (66 atoms, 36 k-points, cell with vacuum) to 3.7 min (66 atoms, 49 k-points, cell with vacuum) on 16 vCPUs, summing to 7.6 min.", "Together these used 10 vCPU-hours and 70 s of an H100.", "These runs were for 4 cuts of its faces together."]}}